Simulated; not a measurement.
{"formula": "Sc6GaP2", "space_group": "Immm", "property": "electric field gradients and quadrupole couplings", "method": {"name": "r²SCAN", "program": "dft", "known_error": "In our tests on 74 crystals, none a known magnet or with a U, 83 quadrupole couplings lay typically 10% from the measured ones, but small ones can be far off, and in four salts with nearly degenerate d orbitals Fe's Mössbauer splittings were mostly 1.6 to 3 times too large."}, "notes": ["The gradients are for atoms at rest. Vzz is the tensor's principal value of largest size. A coupling is the size of eQVzz/h, for the isotope's tabulated quadrupole moment Q (Stone, IAEA, INDC(NDS)-0833, 2021). A site's number counts its element's sites in the structure's order.", "The gradients are those of the magnetic state, whose order, uneven filling of the orbitals or slight distortion can give a site a gradient or an asymmetry that the structure's symmetry forbids. Where it makes a site's atoms differ, the largest is given. An NQR line leaves out the hyperfine field of that order, which would split it."], "caution": "The crystal's structure or ground state is in some doubt; see the notes after the results.", "structure": {"cell": {"a": 8.459, "b": 8.505, "c": 9.909}, "sites": [["Sc", "8l", 0, 0.1932, 0.246], ["Sc", "8m", 0.3007, 0, 0.3385], ["Sc", "8n", 0.2917, 0.1787, 0], ["Ga", "2a", 0, 0, 0], ["Ga", "2c", 0.5, 0.5, 0], ["P", "4g", 0, 0.3199, 0], ["P", "4j", 0.5, 0, 0.1454]], "relaxed_in": "r²SCAN", "starting_structure": "a calculated one from the Alexandria database"}, "values": {"sites": {"Sc1": {"Vzz_1e21_V_per_m2": -1.59, "asymmetry": 0.75, "isotope": "45Sc", "quadrupole_coupling_size_MHz": 8.47, "highest_NQR_line_MHz": 1.71}, "Sc2": {"Vzz_1e21_V_per_m2": -3.16, "asymmetry": 0.15, "isotope": "45Sc", "quadrupole_coupling_size_MHz": 16.8, "highest_NQR_line_MHz": 3.6}, "Sc3": {"Vzz_1e21_V_per_m2": -1.34, "asymmetry": 0.38, "isotope": "45Sc", "quadrupole_coupling_size_MHz": 7.11, "highest_NQR_line_MHz": 1.5}, "Ga1": {"Vzz_1e21_V_per_m2": 10.4, "asymmetry": 0.2, "Vzz_axis": "along b (towards a neighbouring P)", "isotope": "69Ga", "quadrupole_coupling_size_MHz": 43.1, "highest_NQR_line_MHz": 21.7}, "Ga2": {"Vzz_1e21_V_per_m2": -3.2, "asymmetry": 0.77, "Vzz_axis": "along c", "isotope": "69Ga", "quadrupole_coupling_size_MHz": 13.2, "highest_NQR_line_MHz": 7.24}, "P1": {"Vzz_1e21_V_per_m2": 3.79, "asymmetry": 0.61}, "P2": {"Vzz_1e21_V_per_m2": 1.87, "asymmetry": 0.47}}}, "ground_state": {"method": "r²SCAN", "program": "dft", "energy_above_hull_meV_per_atom": 59, "magnetic_order": "antiferromagnetic"}, "notes_on_the_results": {"notes": ["By Löwdin's projections, Ga1's p orbital along the axis of Vzz holds 0.62 electrons, and the two across it 1.05 each on average; Ga2's p orbital along the axis of Vzz holds 1.06 electrons, and the two across it 1.01 each on average. These counts move charge from anions to cations, so they compare only between sites with like neighbours, and to about 0.03 electron. In our tests such counts followed large changes of a gradient, but not always those of about 10%.", "At Sc1, Sc2, Sc3, P1 and P2, a coarser mesh of k-points may change the gradient by up to a quarter, or by 0.04 × 10²¹ V/m² where it is small.", "The remaining notes are on the crystal's structure and ground state.", "DFT often gives a metal weak moments that the real one lacks, so this one's may not be real."]}, "run_times": {"this_property": ["r²SCAN single point with electric field gradients, 2 runs (36 atoms, spin-polarised): 3.4 min (96 k-points) and 3.8 min (150 k-points) on 16 vCPUs (Intel Xeon).", "r²SCAN single point (36 atoms, 128 k-points, spin-polarised): 5.0 min on 16 vCPUs (Intel Xeon).", "Together these used 3.2 vCPU-hours."]}}